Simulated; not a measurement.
{"formula": "Hf2Ni3Rh3", "space_group": "Pmmm", "property": "surface energy and work function", "of": {"face": "(0 1 0)", "terminations": ["Hf2Rh2, with Ni3Rh at 1.94 Å beneath it as cut", "Ni3Rh, with Hf2Rh2 at 1.94 Å beneath it as cut"]}, "method": {"name": "r²SCAN on a slab", "program": "dft", "known_error": "In our r²SCAN tests on four faces of Fe and Ni, work functions were 0.25 to 1.0 eV too low, and Fe's mean surface energy matched measurement; other magnets' are untested."}, "notes": ["The slab was started in the crystal's magnetic order, and no other was tried at the face.", "The surface stress is rough: in our test on one face of a metal, it went from 0.8 to 1.9 N/m with the mesh and the thickness.", "The moments are sizes, for each element's outermost atoms, however deep those lie. Each is within a sphere whose radius is about 0.4 of its atom's shortest bond, so a change in that bond at the face changes the value by that alone.", "The cut breaks 20.9 Hf–Ni (2.69 to 2.73 Å), 20.9 Ni–Rh (2.67 to 2.73 Å), 7.0 Hf–Rh (2.70 Å) and 7.0 Rh–Rh (2.73 Å) bonds per nm², for the two new faces together.", "The slab's two sides differ, so its energy and stress are their means, and any pair of numbers is in the order of the terminations.", "The slab is bare and stoichiometric. A learned potential (PET-OMat) chose its cut and starting positions, from which r²SCAN relaxed it, with its middle held. A reconstruction may have been missed, and no other thickness was tried.", "The values leave out spin–orbit coupling.", "The remaining notes are on the crystal's structure and ground state.", "r²SCAN can give a metal moments that are too large, or that the real one lacks, and can choose the wrong order."], "structure": {"cell": {"a": 3.839, "b": 3.883, "c": 7.484}, "sites": [["Hf", "2q", 0, 0, 0.2489], ["Ni", "1e", 0, 0.5, 0], ["Ni", "2t", 0.5, 0.5, 0.2446], ["Rh", "1b", 0.5, 0, 0], ["Rh", "1d", 0.5, 0, 0.5], ["Rh", "1g", 0, 0.5, 0.5]], "relaxed_in": "r²SCAN", "starting_structure": "a calculated one, made by putting other elements into a structure from the Materials Project or the Crystallography Open Database and relaxing it with the learned potential PET-OMat", "slab": {"atoms": 24, "thickness_A": 11.6, "surface_cell": {"a": 3.84, "b": 7.48, "gamma": 90.0}}}, "values": {"mean_surface_energy_J_per_m2": 2.47, "work_function_eV": [4.65, 4.39], "mean_tensile_surface_stress_averaged_over_directions_N_per_m": 2.1, "outer_atoms_move_out_from_slab_middle_A": [{"Hf": -0.1, "Rh": {"least": -0.09, "greatest": 0.02}}, {"Ni": -0.11, "Rh": 0.01}], "moment_within_spheres_of_topmost_atoms_μB": [{"Ni": 0.34}, {"Ni": 0.67}], "their_moment_within_spheres_in_the_crystal_μB": [{"Ni": 0.53}, {"Ni": 0.53}]}, "ground_state": {"method": "r²SCAN", "program": "dft", "energy_above_hull_meV_per_atom": 0, "magnetic_order": "ferromagnetic"}, "run_times": {"this_property": ["The learned potential PET-OMat, first guess at the structure, which DFT may not use (8 atoms): 11 s on 4 vCPUs (AMD EPYC).", "The learned potential PET-OMat, screening and relaxations of candidate slabs, 3 runs (at most 96 atoms): from 16 s (1 face) to 77 s (12 faces) on 16 vCPUs, summing to 2.1 min.", "r²SCAN relaxation in a fixed cell, 4 runs (spin-polarised, cell with vacuum): from 58 s (16 atoms, 100 k-points, 4 steps) to 95 s (40 atoms, 28 k-points, 4 steps) on 16 vCPUs, summing to 5.1 min.", "r²SCAN single point, 7 runs (spin-polarised): from 21 s (8 atoms, 1,890 k-points) to 4.8 min (40 atoms, 60 k-points, cell with vacuum) on 16 vCPUs, summing to 10 min.", "Together these used 4.6 vCPU-hours.", "These runs were for 4 cuts of its faces together."]}}